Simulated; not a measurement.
{"formula": "MgHg2CdTe4", "space_group": "I-42m", "property": "point defect", "of": {"defect": "Cd vacancy"}, "method": {"name": "HSE06 supercell at one k-point, with the atoms held where r²SCAN+rVV10 left them after a search in PBEsol, and corrected for its size", "program": "VASP 6.6.1, with our DFT code for the band gap and the permittivities, and pydefect 0.10.1 for the correction", "known_error": "This sort of defect wasn't checked systematically, but donors' levels deeper than 0.1 eV were 0.3 eV from measured ones on average, and anion vacancies' 0.5 eV."}, "notes": ["Charges from +4 to −2 were calculated, in a supercell of 48 atoms whose images lie 12.2 Å apart. There, at one mean-value k-point, away from Γ, VASP relaxed 24 defect structures with PBEsol, and then, with r²SCAN+rVV10, the best at each charge that the defect held. A relaxation stops, often at its first step in the second functional, once it is predicted to gain under 4 meV more in the first or 8 meV in the second, and that gain is counted. One that runs out of steps may have up to 50 meV left. The size correction (after Kumagai and Oba) uses a static permittivity of 13.0 to 15.5 by axis.", "Only the nearest neighbours are listed, so longer bonds may be left out.", "The remaining notes are on the crystal's structure and ground state.", "The ground state's two gaps alone don't show whether spin–orbit coupling has inverted the bands.", "Without spin–orbit coupling, a narrow gap in r²SCAN+rVV10 of a compound of Sb, Te, Hg or Tl can be too wide as well as too narrow.", "With spin–orbit coupling a gap in r²SCAN+rVV10 is usually too narrow, unless the bands are inverted, so it needn't be nearer the real one than the gap without."], "caution": "Some of these results are doubtful; see the notes after them.", "structure": {"cell": {"a": 6.513, "c": 12.954}, "sites": [["Mg", "2a", 0, 0, 0], ["Hg", "4d", 0, 0.5, 0.25], ["Cd", "2b", 0, 0, 0.5], ["Te", "8i", 0.2475, 0.2475, 0.1231]], "relaxed_in": "r²SCAN+rVV10", "starting_structure": "a calculated one from the Alexandria database"}, "values": {"host_band_gap_eV": 1.11, "stable_charges": [2, 0, -2], "further_charges_may_be_stable": true, "transition_levels": [{"charges": "+2/0", "above_valence_band_eV": 0.19, "below_conduction_band_eV": 0.92}, {"charges": "0/-2", "above_valence_band_eV": 0.57, "below_conduction_band_eV": 0.55}]}, "ground_state": {"method": "r²SCAN+rVV10", "program": "our DFT code", "energy_above_hull_meV_per_atom": 11, "magnetic_order": "none"}, "notes_on_the_results": {"notes": ["VASP then ran HSE06 on five of the defect's structures and on the perfect cell, with the atoms held. Those are the states that were stable in r²SCAN or might become so, and the hybrid hasn't tested any other charge. The valence-band top is the perfect cell's highest level, moved by r²SCAN's step from its k-point to the true top, and the gap of 1.1 eV is HSE06's by our DFT code. These values leave out spin–orbit coupling, which narrows the ground state's gap by 0.24 eV.", "As the Fermi level rises through the gap, the defect's charge goes from +2 to 0, then −2. (+2/0) lies 0.19 eV above the valence-band top and 0.92 eV below the conduction-band bottom. It takes more than one electron at once, and there the charge +1 lies at most 0.19 eV higher (which is what a free hole adds to the charge of 0), so the size of any negative U isn't known. (0/−2) lies 0.57 eV above the valence-band top and 0.55 eV below the conduction-band bottom. It takes more than one electron at once (negative U), and there the charge −1 lies 0.46 eV higher by a hydrogen-like estimate.", "Counting from the valence-band top, the study from r²SCAN+rVV10's energies, in the same gap, has (+2/0) at 0.08 eV; (0/−2) at 0.42 eV.", "At a charge of −2, its 4 nearest Te (at first 2.82 Å away) move about 0.35 Å inwards. At a charge of 0, its 4 nearest Te (at first 2.82 Å away) move by 0.4 to 0.6 Å inwards, and two Te have formed a bond of 2.81 Å. At a charge of +2, one Te atom nearby moves 2.0 Å towards the site, and then has 2 Te at 2.80 Å and 1 Mg at 3.12 Å.", "At a charge of 0 or above, the vacancy's holes can bond the anions around it in many ways. So further starting structures brought those anions together, or moved one towards the empty site. The most promising new structures, if any, were also relaxed in r²SCAN+rVV10, and count where it finds them clearly lower. A still lower one isn't ruled out. That near the valence-band top, and at so high a charge, (+2/0) may not lie in the gap at all, given the error of the correction for the cell's size."]}, "run_times": {"this_property": ["Our DFT code, r²SCAN single point, 2 runs (8 atoms): 9 s (32 k-points) and 15 s (147 k-points) on 4 vCPUs (AMD EPYC).", "Our DFT code, r²SCAN single point with band energies, 3 runs (8 atoms, 75 k-points): from 11 s (bands at 3 k-points) to 27 s (bands at 61 k-points) on 4 vCPUs (AMD EPYC), summing to 50 s.", "Our DFT code, HSE06 single point (8 atoms, 75 k-points): 44 s on 16 vCPUs (AMD EPYC).", "Our DFT code, r²SCAN DFPT Γ-point phonons, permittivity and Born charges with their ground state (8 atoms, 147 k-points, further k-points of its own for the field's response): 89 s on 16 vCPUs (AMD EPYC).", "pydefect, finite-size charge corrections, 27 runs: 2 to 4 s each on 4 vCPUs, summing to 64 s.", "Its runs, timed or not, include those on the perfect crystal, and the semilocal search for the defect's structures."]}}